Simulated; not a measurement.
{"formula": "BaAg2PbCl6", "space_group": "R3", "property": "refractive index and optical absorption", "method": {"name": "r²SCAN+rVV10 by independent particles, moved to HSE06's gap, without excitons, local fields, phonons or spin–orbit coupling", "program": "dft", "known_error": "In our tests on 54 crystals with direct gaps over 1.2 eV, it missed the refractive index measured below the gap by 3% on average, while Abbe numbers were about a quarter too high, and absorption near the edge was often only half the measured."}, "notes": ["If p, d or f levels of Pb form a band edge, spin–orbit coupling mixes them, which can brighten a weak or forbidden transition, though not one that parity forbids, and can shrink the spread between polarisations.", "The onsets share the error of HSE06's gap. In our tests on ten halides of Tl or Pb, HSE06 without spin–orbit coupling missed the measured gap by 0.3 eV on average, either way.", "In our tests on five halides of Tl or Pb, HSE06's gap with the coupling was 0.4 to 1.0 eV narrower than the measured one.", "The remaining notes are on the crystal's structure and ground state.", "r²SCAN+rVV10 puts Cu's and Ag's filled d levels too high, so such a compound's gap is typically 1 to 2 eV too narrow, and can close.", "With spin–orbit coupling a gap in r²SCAN+rVV10 is usually too narrow, so it needn't be nearer the real one than the gap without."], "caution": "Some of these results are doubtful; see the notes after them.", "values": {"refractive_index_at_long_wavelengths": 1.9, "electronic_permittivity": 3.63, "refractive_index_at_589_nm": 1.95, "refractive_index_at_589_nm_by_polarisation": {"across c": 1.97, "along c": 1.91}, "birefringence_at_long_wavelengths": 0.051, "birefringence_at_589_nm": 0.058, "abbe_number": 28, "onset_of_direct_absorption_at_1_per_μm_eV": 4.35, "onset_above_band_gap_eV": 0.37, "onset_of_direct_absorption_at_10_per_μm_eV": 5.09, "direct_absorption_at_589_nm_per_μm": 0, "efficiency_of_an_ideal_solar_cell_0.5_μm_thick_by_direct_absorption_percent": 0.0}, "structure": {"cell": {"a": 7.344, "c": 17.761}, "sites": [["Ag", "3a", 0, 0, 0], ["Ag", "3a", 0, 0, 0.4912], ["Ba", "3a", 0, 0, 0.2219], ["Pb", "3a", 0, 0, 0.7091], ["Cl", "9b", 0.0155, 0.6296, 0.7623], ["Cl", "9b", 0.0232, 0.4118, 0.2656]], "relaxed_in": "r²SCAN+rVV10", "starting_structure": "a calculated one from the Alexandria database"}, "ground_state": {"method": "r²SCAN+rVV10", "program": "dft", "energy_above_hull_meV_per_atom": 70, "magnetic_order": "none"}, "notes_on_the_results": {"notes": ["Every transition is moved up by 1.01 eV, which makes the least direct gap 4.18 eV, as in HSE06. The band gap in HSE06 is 3.98 eV, and without phonons nothing is absorbed between the two.", "The transition across r²SCAN+rVV10's least direct gap, at Γ, is weak: its Kane energy 2|p|²/m is 0.04 eV, as a mean over polarisations (0.06 across c and 0.00 along c). That is summed over the 2 transitions within about 0.03 eV of the lowest. The first transition at that point whose mean Kane energy is 1 eV or more lies 1.77 eV higher.", "Some polarisation reaches 1 per μm at 4.34 eV, and at 4.68 eV all of them do, a spread of 0.34 eV. By axis, it is first reached at 4.34 eV across c and 4.68 eV along c.", "Up to 11 eV, the mean ε₂, smoothed by 0.1 eV, has peaks of 5.2 at 7.6 eV and 4.4 at 10.0 eV.", "Spin–orbit coupling, which is left out, narrows the least direct gap by 0.57 eV, and may move the onsets by as much."]}, "run_times": {"this_property": ["HSE06 single point with band energies (10 atoms, 3×3×3 k-mesh, bands at 2 k-points): 28 s on 16 vCPUs (Intel Xeon).", "r²SCAN+rVV10 single point with independent-particle optics (10 atoms, 4×4×4 k-mesh, 107 bands, k·p interpolation between the k-points): 86 s on 4 vCPUs (Intel Xeon).", "r²SCAN+rVV10 single point with independent-particle optics (10 atoms, 4×4×4 k-mesh, 1 k-point for the optics, 27 empty bands): 58 s on 4 vCPUs (Intel Xeon).", "Together these used 17 vCPU-minutes."]}}